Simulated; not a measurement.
{"formula": "C10H9Mo2N3O8", "space_group": "P-1", "property": "orbital make-up of the electronic states", "method": {"name": "r²SCAN+rVV10, with Löwdin's projections of the states", "program": "our DFT code", "known_error": "In our tests on 61 crystals, our DFT code and VASP agreed within 0.05 eV on a centre and 1 point on a share nine times in ten, but another choice of orbitals often changes a share by 10 to 60% of itself, and typically moves a centre by 0.1 eV, or by 0.3 for an early metal's d and 0.7 for a metal's p."}, "notes": ["Our DFT code projects the states on free atoms' orbitals, made orthogonal by Löwdin's method, and our own script averages over energy, so counts and shares are approximate.", "A shell's centre is the mean energy of the middle 80% of its filled states, over all its element's atoms, and its marks are the means around their 10% and 90% points. Its count includes its share of the bonds, so a formally empty shell has one too.", "Energies are from the valence-band top, and states are counted down to −12 eV. A shell may have gaps between its marks, so its centre is a mean and needn't be a level. Weight in a distant band can pull a mark far out, and the centre too.", "The shares of the highest filled and the lowest empty state are means over any states that are degenerate with them. Those within 0.3 eV can differ, since a flatter band nearby can outweigh that state.", "The rest of the states lies in shells that aren't named, such as most elements' outer s, or in no orbital, as between the atoms. Most metals' empty p shells aren't projected on, so their neighbours' counts and shares take in part of that weight.", "The remaining notes are on the crystal's structure and ground state.", "The gap in r²SCAN+rVV10 is typically 20 to 30% too narrow, by our tests."], "caution": "Some of these results are doubtful; see the notes after them.", "structure": {"cell": {"a": 7.308, "b": 8.404, "c": 11.225, "alpha": 99.03, "beta": 93.69, "gamma": 98.53}, "sites": [["Mo", "2i", 0.0909, 0.3803, 0.3876], ["Mo", "2i", 0.4002, 0.5665, 0.6283], ["C", "2i", 0.124, 0.2748, 0.8324], ["C", "2i", 0.1396, 0.3065, 0.9567], ["C", "2i", 0.1595, 0.1239, 0.7751], ["C", "2i", 0.2114, 1.0108, 0.8427], ["C", "2i", 0.2247, 0.0475, 0.9687], ["C", "2i", 0.2714, 0.9408, 0.051], ["C", "2i", 0.3004, 0.7524, 0.412], ["C", "2i", 0.3195, 0.783, 0.0279], ["C", "2i", 0.3516, 0.7442, 0.1412], ["C", "2i", 0.3571, 0.9013, 0.3538], ["O", "2i", 0.0305, 0.199, 0.4352], ["O", "2i", 0.0717, 0.3313, 0.2331], ["O", "2i", 0.1321, 0.5246, 0.5824], ["O", "2i", 0.1817, 0.6388, 0.3551], ["O", "2i", 0.3561, 0.4121, 0.4326], ["O", "2i", 0.3785, 0.7586, 0.5165], ["O", "2i", 0.4091, 0.3873, 0.68], ["O", "2i", 0.424, 0.7079, 0.7564], ["N", "2i", 0.1883, 0.1944, 0.0202], ["N", "2i", 0.2724, 0.9935, 0.1701], ["N", "2i", 0.3212, 0.873, 0.2229], ["H", "2i", 0.081, 0.3631, 0.7808], ["H", "2i", 0.114, 0.4181, 1.0108], ["H", "2i", 0.1451, 0.095, 0.677], ["H", "2i", 0.1875, 0.2188, 0.1128], ["H", "2i", 0.2415, 0.8942, 0.7999], ["H", "2i", 0.2799, 0.9976, 0.3895], ["H", "2i", 0.333, 0.7115, 0.9412], ["H", "2i", 0.396, 0.6392, 0.171], ["H", "2i", 0.5044, 0.9468, 0.3792]], "relaxed_in": "r²SCAN+rVV10", "starting_structure": "a measured one from the Crystallography Open Database"}, "values": {"filled_shells": {"Mo 4d": {"electrons_per_atom": 3.4, "centre_eV": -4.41, "lower_mark_eV": -6.2, "upper_mark_eV": -2.9}, "C 2p": {"electrons_per_atom": 2.7, "centre_eV": -4.98, "lower_mark_eV": -9.5, "upper_mark_eV": -1.1}, "O 2p": {"electrons_per_atom": 4.7, "centre_eV": -2.88, "lower_mark_eV": -6.1, "upper_mark_eV": -1.0}, "N 2p": {"electrons_per_atom": 3.3, "centre_eV": -5.12, "lower_mark_eV": -10.2, "upper_mark_eV": -0.7}, "H 1s": {"electrons_per_atom": 0.7, "centre_eV": -5.93, "lower_mark_eV": -9.9, "upper_mark_eV": -3.3}}, "shares_within_0.3_eV_of_the_valence_band_top_percent": {"C 2p": 66, "N 2p": 27, "O 2p": 3, "H 1s": 2, "the rest": 1}, "shares_within_0.3_eV_of_the_conduction_band_bottom_percent": {"Mo 4d": 61, "O 2p": 28, "C 2p": 3, "N 2p": 1, "the rest": 7}, "shares_of_the_highest_filled_state_percent": {"C 2p": 58, "N 2p": 35, "O 2p": 3, "H 1s": 2, "the rest": 1}, "shares_of_the_lowest_empty_state_percent": {"Mo 4d": 62, "O 2p": 30, "C 2p": 2, "N 2p": 1, "the rest": 5}}, "ground_state": {"method": "r²SCAN+rVV10", "program": "our DFT code", "energy_above_hull_meV_per_atom": 199, "magnetic_order": "none"}, "notes_on_the_results": {"notes": ["What a shell has below the lowest energy that is counted, as in the 2s bands of N, O and F, is left out, so its count can be short. That limit may run through a band here, so the marks and centres of N 2p may depend on it.", "The remaining notes are on the crystal's structure and ground state.", "The crystal's relaxation moved far from the starting structure."]}, "run_times": {"this_property": ["Our DFT code, r²SCAN+rVV10 single point with density of states (64 atoms, 36 k-points, 280-point k-mesh for the density of states): 3.2 min on 16 vCPUs (AMD EPYC)."]}}